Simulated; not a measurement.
{"formula": "Mg2CoNb2O8", "space_group": "C2/c", "property": "phonon spectrum", "method": {"name": "harmonic phonons by finite displacements in r²SCAN+U", "program": "The DFT code for the forces and phonopy 4.13 for the interpolation, with our own scripts for the force constants and sums", "known_error": "In our tests of r²SCAN on magnetic insulators, mostly with a U, the highest optical frequency at Γ, without any longitudinal shift, was typically 1% from the measured one and at worst 35% (17 crystals), and the entropy, which lacks the spins' part, up to 22% too low (4)."}, "notes": ["The force constants are from frozen waves at 9 distinct wavevectors, on a superlattice that is at least 11 Å across.", "The LO–TO splitting is from Born charges and ε∞ found by perturbation theory with PBEsol+U, on the crystal as relaxed in PBEsol+U, with a U of 3.32 eV on Co, so the longitudinal modes and the highest frequency are less sure than the rest.", "The sums over the modes are given whether or not the crystal survives to each temperature, and leave out anharmonicity, thermal expansion and the spins' part.", "An instability between the calculated wavevectors could be missed, as could a weak one to a uniform strain.", "The Debye temperature is that of a Debye spectrum with the same mean frequency, and can lie far from the usual one, which rests on the sound waves.", "The dispersion's lines are in the reciprocal axes of the conventional cell, and run from Γ up to the wave that doubles the primitive cell. A point with * is interpolated, which is least sure for the lowest branches, and can make a real mode imaginary. At ζ = 0 the longitudinal modes have their shift for that direction.", "Wavevectors q are in the reciprocal axes of the conventional cell.", "The remaining notes are on the crystal's structure and ground state.", "In our tests on oxides, the gap in r²SCAN with a U missed measured ones by 0.5 eV on average, and was about as often too wide as too narrow.", "r²SCAN+U can choose the wrong magnetic order, or give one to a crystal that really has none."], "caution": "The crystal's structure or ground state is in some doubt; see the notes after the results.", "structure": {"cell": {"a": 18.871, "b": 5.949, "c": 5.132, "beta": 90.56}, "sites": [["Mg", "8f", 0.2292, 0.1405, 0.253], ["Co", "4e", 0, 0.1486, 0.25], ["Nb", "8f", 0.1151, 0.3306, 0.7557], ["O", "8f", 0.0584, 0.1243, 0.9127], ["O", "8f", 0.0703, 0.3898, 0.4186], ["O", "8f", 0.1873, 0.3959, 0.042], ["O", "8f", 0.1904, 0.1453, 0.6146]], "relaxed_in": "r²SCAN+U (U = 2.3 eV on Co)", "starting_structure": "a calculated one from the Materials Project"}, "values": {"has_imaginary_modes": false, "highest_frequency_cm-1": 861, "optical_frequencies_at_gamma_cm-1": [105, 106, 109, 127, 146, 151, 152, 167, 179, 188, 197, 197, 200, 204, 212, 219, 223, 236, 238, 245, 253, 253, 263, 268, 272, 279, 285, 287, 293, 298, 316, 327, 328, 339, 339, 340, 344, 350, 359, 373, 377, 385, 401, 415, 420, 421, 435, 440, 456, 476, 476, 481, 488, 492, 492, 496, 528, 531, 534, 537, 538, 582, 586, 590, 593, 594, 602, 668, 670, 694, 769, 780, 800, 809, 857], "frequencies_at_zone_boundary_cm-1": {"q = (1, 0, 0)": [55, 57, 60, 65, 108, 119, 129, 146, 149, 158, 160, 174, 183, 187, 188, 203, 208, 219, 220, 225, 236, 249, 249, 253, 262, 265, 266, 278, 286, 288, 290, 298, 303, 320, 326, 332, 337, 339, 343, 352, 355, 365, 365, 386, 387, 392, 419, 420, 422, 429, 462, 463, 478, 484, 484, 488, 494, 500, 516, 518, 519, 538, 546, 567, 571, 576, 589, 597, 602, 618, 679, 685, 766, 781, 796, 799, 830, 857], "q = (1/2, 1/2, 0)": [76, 89, 102, 102, 111, 121, 140, 146, 150, 165, 185, 188, 192, 194, 194, 197, 202, 217, 224, 237, 244, 248, 250, 256, 258, 267, 273, 273, 275, 287, 288, 295, 299, 304, 310, 312, 326, 337, 360, 364, 368, 374, 376, 389, 394, 402, 408, 415, 418, 419, 433, 434, 467, 472, 484, 488, 498, 500, 509, 518, 529, 533, 545, 548, 577, 584, 593, 601, 645, 662, 663, 694, 718, 750, 775, 830, 839, 853], "q = (1, 0, 1/2)": [88, 88, 116, 116, 123, 123, 140, 140, 148, 148, 173, 173, 181, 181, 204, 204, 217, 217, 221, 221, 233, 233, 244, 244, 259, 259, 270, 270, 282, 282, 299, 299, 302, 302, 314, 314, 319, 319, 353, 353, 366, 366, 380, 380, 385, 385, 400, 400, 423, 423, 445, 445, 466, 466, 501, 501, 504, 504, 521, 521, 528, 528, 549, 549, 580, 580, 613, 613, 671, 671, 680, 680, 730, 730, 801, 801, 833, 833], "q = (0, 0, 1/2)": [91, 91, 114, 114, 120, 120, 137, 137, 164, 164, 166, 166, 178, 178, 208, 208, 217, 217, 222, 222, 236, 236, 242, 242, 255, 255, 263, 263, 285, 285, 287, 287, 313, 313, 320, 320, 328, 328, 342, 342, 365, 365, 373, 373, 390, 390, 403, 403, 424, 424, 446, 446, 466, 466, 498, 498, 505, 505, 524, 524, 529, 529, 549, 549, 586, 586, 608, 608, 637, 637, 715, 715, 728, 728, 801, 801, 830, 830], "q = (1/2, 1/2, 1/2)": [110, 113, 124, 125, 133, 134, 144, 144, 150, 151, 158, 159, 201, 201, 203, 209, 217, 223, 227, 235, 235, 241, 244, 246, 250, 260, 266, 271, 272, 281, 293, 297, 304, 308, 320, 321, 331, 339, 347, 351, 356, 363, 378, 379, 392, 396, 399, 400, 407, 410, 431, 434, 458, 466, 483, 489, 504, 508, 526, 533, 535, 536, 544, 551, 562, 580, 627, 632, 640, 660, 682, 700, 718, 721, 793, 800, 836, 837]}, "dispersion_cm-1": {"(ζ, 0, 0)": {"ζ = 0": [0, 0, 0, 105, 106, 109, 127, 147, 151, 152, 167, 185, 194, 197, 197, 201, 204, 212, 219, 223, 236, 245, 247, 253, 263, 268, 272, 274, 285, 287, 293, 298, 298, 316, 327, 328, 339, 339, 340, 350, 359, 360, 373, 377, 386, 401, 415, 420, 421, 440, 456, 464, 476, 481, 482, 488, 492, 495, 516, 528, 531, 534, 538, 546, 582, 586, 590, 594, 602, 613, 670, 694, 769, 780, 789, 800, 822, 857], "ζ = 1/2*": [30, 31, 62, 86, 88, 118, 139, 148, 152, 155, 165, 172, 185, 192, 194, 204, 205, 218, 220, 224, 236, 246, 250, 251, 260, 267, 272, 280, 284, 286, 294, 295, 301, 319, 327, 330, 338, 338, 342, 353, 354, 364, 370, 381, 386, 397, 417, 420, 422, 434, 461, 463, 479, 479, 485, 487, 494, 495, 516, 523, 523, 538, 541, 556, 575, 587, 588, 594, 602, 615, 673, 691, 767, 780, 792, 799, 826, 857], "ζ = 1": [55, 57, 60, 65, 108, 119, 129, 146, 149, 158, 160, 174, 183, 187, 188, 203, 208, 219, 220, 225, 236, 249, 249, 253, 262, 265, 266, 278, 286, 288, 290, 298, 303, 320, 326, 332, 337, 339, 343, 352, 355, 365, 365, 386, 387, 392, 419, 420, 422, 429, 462, 463, 478, 484, 484, 488, 494, 500, 516, 518, 519, 538, 546, 567, 571, 576, 589, 597, 602, 618, 679, 685, 766, 781, 796, 799, 830, 857]}, "(0, ζ, 0)": {"ζ = 0": [0, 0, 0, 106, 107, 109, 127, 147, 151, 152, 170, 179, 187, 197, 197, 200, 204, 212, 223, 223, 236, 238, 245, 253, 263, 263, 271, 272, 279, 285, 287, 293, 309, 316, 327, 328, 339, 339, 340, 344, 350, 359, 373, 382, 385, 413, 415, 420, 421, 435, 456, 459, 476, 476, 481, 492, 493, 496, 505, 528, 534, 537, 538, 545, 582, 590, 593, 594, 598, 648, 668, 694, 715, 769, 800, 809, 835, 857], "ζ = 1/2*": [71, 96, 102, 102, 109, 121, 142, 144, 152, 165, 185, 187, 192, 192, 194, 199, 202, 215, 225, 237, 245, 246, 253, 255, 262, 262, 270, 275, 279, 286, 287, 291, 298, 310, 310, 313, 328, 336, 357, 366, 371, 371, 375, 388, 396, 403, 407, 416, 417, 420, 432, 436, 466, 474, 484, 488, 499, 500, 509, 518, 528, 534, 545, 548, 577, 584, 593, 601, 646, 656, 665, 696, 717, 749, 775, 830, 839, 853], "ζ = 1": [55, 57, 60, 65, 108, 119, 129, 146, 149, 158, 160, 174, 183, 187, 188, 203, 208, 219, 220, 225, 236, 249, 249, 253, 262, 265, 266, 278, 286, 288, 290, 298, 303, 320, 326, 332, 337, 339, 343, 352, 355, 365, 365, 386, 387, 392, 419, 420, 422, 429, 462, 463, 478, 484, 484, 488, 494, 500, 516, 518, 519, 538, 546, 567, 571, 576, 589, 597, 602, 618, 679, 685, 766, 781, 796, 799, 830, 857]}, "(0, 0, ζ)": {"ζ = 0": [0, 0, 0, 105, 106, 109, 128, 147, 151, 152, 167, 179, 190, 197, 197, 204, 206, 212, 219, 223, 236, 241, 245, 253, 263, 268, 269, 272, 285, 287, 291, 293, 298, 325, 327, 328, 339, 339, 340, 350, 359, 369, 373, 377, 391, 401, 415, 420, 421, 440, 440, 456, 476, 481, 483, 488, 492, 496, 528, 531, 531, 534, 538, 582, 582, 586, 590, 594, 602, 630, 670, 694, 751, 769, 780, 800, 825, 857], "ζ = 1/4": [54, 61, 106, 109, 110, 131, 140, 145, 148, 149, 165, 173, 185, 187, 191, 202, 209, 216, 224, 229, 232, 239, 242, 250, 254, 261, 262, 271, 274, 288, 301, 302, 309, 309, 313, 323, 330, 336, 339, 347, 352, 357, 379, 389, 398, 398, 412, 418, 422, 440, 445, 450, 456, 472, 487, 495, 497, 509, 523, 523, 532, 534, 542, 557, 580, 586, 598, 616, 628, 630, 680, 704, 747, 757, 786, 808, 819, 850], "ζ = 1/2": [91, 91, 114, 114, 120, 120, 137, 137, 164, 164, 166, 166, 178, 178, 208, 208, 217, 217, 222, 222, 236, 236, 242, 242, 255, 255, 263, 263, 285, 285, 287, 287, 313, 313, 320, 320, 328, 328, 342, 342, 365, 365, 373, 373, 390, 390, 403, 403, 424, 424, 446, 446, 466, 466, 498, 498, 505, 505, 524, 524, 529, 529, 549, 549, 586, 586, 608, 608, 637, 637, 715, 715, 728, 728, 801, 801, 830, 830]}}, "density_of_states": {"bin_width_cm-1": 50, "percent_of_modes": [0, 3, 8, 8, 11, 11, 10, 9, 7, 7, 8, 4, 3, 3, 2, 2, 3, 1]}, "mean_frequency_cm-1": 381, "mean_frequency_by_element_cm-1": {"Mg": 333, "Co": 194, "Nb": 256, "O": 448}, "debye_temperature_of_the_mean_frequency_K": 731, "widest_gap_cm-1": 0, "zero_point_energy_meV_per_atom": 70.9, "vibrational_free_energy_meV_per_atom": {"50 K": 71, "100 K": 70, "200 K": 63, "298 K": 48, "600 K": -30, "1000 K": -190}, "vibrational_entropy_J_per_K_mol_atoms": {"50 K": 0.7, "100 K": 3.4, "200 K": 10.6, "298 K": 17.2, "600 K": 31.9, "1000 K": 44.0}, "isochoric_heat_capacity_J_per_K_mol_atoms": {"50 K": 1.8, "100 K": 6.6, "200 K": 14.4, "298 K": 18.6, "600 K": 23.0, "1000 K": 24.2}, "isochoric_specific_heat_at_298_K_J_per_g_K": 0.574, "mean_on_site_force_constant_N_per_m": {"Mg": 182, "Co": 151, "Nb": 540, "O": 222}, "rms_displacement_along_one_axis_at_298_K_Å": {"Mg": 0.076, "Co": 0.075, "Nb": 0.063, "O": 0.078}, "rms_displacement_along_one_axis_at_0_K_Å": {"Mg": 0.05, "Co": 0.041, "Nb": 0.033, "O": 0.055}, "rms_displacement_by_axis_at_298_K_Å": {"Mg": {"a": 0.086, "b": 0.072, "c": 0.07}, "Co": {"a": 0.081, "b": 0.074, "c": 0.069}, "Nb": {"a": 0.064, "b": 0.064, "c": 0.06}, "O": {"a": 0.08, "b": 0.078, "c": 0.075}}}, "ground_state": {"method": "r²SCAN+U", "program": "dft", "energy_above_hull_meV_per_atom": 15, "magnetic_order": "ferromagnetic", "kind_of_order_is_decided_in_this_method": false}, "notes_on_the_results": {"notes": ["The optical frequencies at Γ are without the shift of the longitudinal modes, which takes none above the highest.", "The zone's boundary is listed only where a wave doubles the cell. The softest mode there has 49% of its kinetic energy on Nb, 25% on O and 24% on Co, and moves the atoms mostly along c.", "The spectrum has no gap wider than 6 cm⁻¹.", "The forces are those of its calculated ferromagnetic order at 0 K.", "The remaining notes are on the crystal's structure and ground state.", "The magnetic order is undecided, since the lowest states are too close to rank with confidence.", "The gap depends on the order: in r²SCAN+U and on the same k-points, another state, with opposed spins and no net moment, has a gap that is 0.09 eV wider."]}, "run_times": {"this_property": ["r²SCAN+U single point, 262 runs (spin-polarised): from 53 s (26 atoms, 96 k-points) to 16 min (104 atoms, 24 k-points) on 16 vCPUs, summing to 19 h.", "PBEsol+U single point, 3 runs (26 atoms, spin-polarised): from 24 s (36 k-points) to 44 s (128 k-points) on 4 vCPUs (Intel Xeon), summing to 93 s.", "PBEsol+U search for the lowest filling of the orbitals (26 atoms, 15 k-points, spin-polarised, light settings): 3.6 min on 4 vCPUs (Intel Xeon Platinum 8375C).", "PBEsol+U relaxation (26 atoms, 36 k-points, spin-polarised, 7 steps): 42 s on 4 vCPUs (Intel Xeon Platinum 8488C).", "PBEsol+U single point with band energies (26 atoms, 128 k-points, bands at 62 k-points, spin-polarised): 4 s on one H100 GPU.", "PBEsol+U single point with band energies (26 atoms, 128 k-points, bands at 22 k-points, spin-polarised): 60 s on 4 vCPUs (Intel Xeon 6975P-C).", "PBEsol+U single point with band energies (26 atoms, 128 k-points, bands at 17 k-points, spin-polarised): 31 s on 16 vCPUs (Intel Xeon).", "PBEsol+U DFPT permittivity and Born charges with their ground state (26 atoms, 60 k-points, spin-polarised): 5.4 min on 16 vCPUs (AMD EPYC).", "phonopy, phonon spectrum and thermal properties from given force constants (26 atoms): 13 s on 4 vCPUs (AMD EPYC).", "phonopy, phonon density of states from given force constants (26 atoms): 6 s on 4 vCPUs (AMD EPYC).", "phonopy, phonon dispersion from given force constants (26 atoms): 3 s on 4 vCPUs (AMD EPYC).", "Together these used 313 vCPU-hours and 4 s of an H100."]}}